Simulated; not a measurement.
{"formula": "Sc2CoP", "space_group": "Amm2", "property": "magnetic moments under pressure", "method": {"name": "r²SCAN, from cells of slightly less and more volume with the shape and atoms relaxed, at 0 K", "program": "dft", "known_error": "In our tests of r²SCAN on three strongly magnetic metals, the net moment's fall with pressure was within 12% of the measured one in two of them, but three times too small in YFe₂, and in 29 crystals whose d ln m/d ln V was 1 or more, another meta-GGA found no magnetic order in half, and typically differed by a factor of two in the rest."}, "notes": ["The remaining notes are on the crystal's structure and ground state.", "r²SCAN puts the magnetic metals Cr, Fe and Co too low in energy beside many of their compounds, so one that has been made can seem unstable, most of all where that element is among its competing phases.", "r²SCAN can give a metal moments that are too large, or that the real one lacks, and can choose the wrong order."], "structure": {"cell": {"a": 3.794, "b": 3.593, "c": 9.815}, "sites": [["Sc", "2a", 0, 0, 0], ["Sc", "2b", 0.5, 0, 0.2828], ["Co", "2a", 0, 0, 0.7156], ["P", "2b", 0.5, 0, 0.5693]], "relaxed_in": "r²SCAN", "starting_structure": "a calculated one from the Alexandria database"}, "values": {"log_moment_slope_with_log_volume": 1.86, "hydrostatic_bulk_modulus_GPa": 105}, "ground_state": {"method": "r²SCAN", "program": "dft", "energy_above_hull_meV_per_atom": 36, "magnetic_order": "antiferromagnetic"}, "notes_on_the_results": {"notes": ["With 2% less and more volume (steps of 0.02 in ln V), and the shape and atoms relaxed, in the same magnetic order, the pressure changes by +2.19 and −2.02 GPa, which is a bulk modulus of 105 GPa. Each 1% of volume changes a by 0.22%, b by 0.43% and c by 0.35%.", "The integral of the spin density's size, which is 0.46 μB per atom, changes by −3.82% when squeezed and by +3.64% when stretched, so d ln m/d ln V is 1.86."]}, "run_times": {"this_property": ["r²SCAN relaxation in a fixed cell, 6 runs (8 atoms, 660 k-points, spin-polarised): from 23 s (1 step) to 44 s (4 steps) on 16 vCPUs (AMD EPYC), summing to 3.6 min."]}}